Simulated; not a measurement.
{"formula": "YO", "space_group": "Pmmn", "property": "band gap", "method": {"name": "HSE06, without phonons or spin–orbit coupling", "program": "dft", "known_error": "We have no test on such magnets, and in our tests on 44 magnetic insulators of 3d metals HSE06 missed the measured gap by 0.7 eV on average."}, "notes": ["Coordinates of k are in the reciprocal axes of the conventional cell.", "The remaining notes are on the crystal's structure and ground state.", "r²SCAN can choose the wrong magnetic order, or give one to a crystal that really has none."], "values": {"band_gap_eV": 0.49, "gap_type": "indirect", "valence_top_at": "zone-boundary point k = (0, 0.5, 0.5)", "conduction_bottom_at": "zone-boundary point k = (0.5, 0, 0)", "least_direct_gap_eV": 0.76, "least_direct_gap_at": "zone-boundary point k = (0.5, 0, 0.5)"}, "structure": {"origin_choice": 2, "cell": {"a": 3.771, "b": 11.119, "c": 5.354}, "sites": [["Y", "2a", 0.25, 0.25, 0.224], ["Y", "4e", 0.25, 0.5867, 0.288], ["O", "2b", 0.25, 0.75, 0.0344], ["O", "4e", 0.25, 0.0984, 0.4924]], "relaxed_in": "r²SCAN", "starting_structure": "a calculated one from the Alexandria database"}, "ground_state": {"method": "r²SCAN", "program": "dft", "energy_above_hull_meV_per_atom": 97, "band_gap_eV": 0.26, "magnetic_order": "antiferromagnetic"}, "run_times": {"this_property": ["HSE06 single point with band energies, 2 runs (12 atoms, 32 k-points, spin-polarised): 31 s (bands at 6 k-points) and 59 s (bands at 4 k-points) on 16 vCPUs."]}}